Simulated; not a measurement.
{"material": "amorphous As₁₃Se₈₇", "family": "selector and phase-change alloys", "design": {"base": "Se", "second": "As", "second_percent": 13, "third": null, "third_percent": 0, "fourth": null, "fourth_percent": 0}, "nominal_atomic_percent": {"As": 13.0, "Se": 87.0}, "method": "One cell of this glass, which learned potentials quenched from the melt and DFT then relaxed. One cell's values scatter about the glass's. The melts were cooled under a load, which was chosen to bring six trial glasses near their measured densities. So fast a quench leaves more disorder than a real glass has, and the composition may really crystallise or unmix. VASP then calculated the cells in r²SCAN+rVV10 at one k-point, without spin. A learned potential proposes how the ions follow a strain or a field, and directions in which it slides are pinned. That can leave one cell's modulus a fifth too high. The moduli are Voigt's averages, an upper bound. Neighbours are counted within 0.4 Å of the sum of their covalent radii but not across four-membered rings, and their means are over the atoms. The mean bond length averages each kind of bond's median. The formation energy is from the elements' crystals and molecules, with no correction. The electrons' responses are plain r²SCAN's. The spectrum is of independent electrons on a finer mesh, with the empty bands raised by HSE06's shift. Tauc's line is fitted where α is 100,000 to 400,000 per cm. The index is at 1550 nm, from that spectrum alone. The index leaves out the defects' absorption, below the Tauc gap or under 0.25 eV in r²SCAN. A nearly gapless cell's index can be a fifth from the others'.", "check_against_measurements": {"summary": "Against measurements on chalcogenide films and glasses, this method's mean error, and its root-mean-square error in a change, were: density 3% low and 4% (32 cases, and 1 with no value); Young's modulus 14% low and 20% (32 cases); index 7% high and 11% (18 cases); dielectric constant κ 4% high and 24% (8 cases, and 2 with no value); Tauc gap 22% low and 29% (27 cases). Over amorphous materials of all sorts, they were 1% high and 2% for 50 bond lengths, and 1% high and 13% for 53 coordination numbers. Between like materials the Tauc gap did no better than predicting no change. There were too few cases to judge dielectric constant κ. No formation energy or thermal conductivity was compared.", "properties": {"density": {"bar": "met", "least_change_taken_as_resolved": "10%"}, "Young's modulus": {"bar": "missed, with an error in a change of 20%, against a bar of 13% and 44% for predicting no change", "least_change_taken_as_resolved": "22%"}, "refractive index": {"bar": "missed, with an error in a change of 11%, against a bar of 3.5% and 22% for predicting no change", "least_change_taken_as_resolved": "13%"}, "mean bond length": {"bar": "missed, with an error in a change of 2.7% among films, against a bar of 2% and 22% for predicting no change", "least_change_taken_as_resolved": "4%"}, "mean coordination number": {"bar": "missed, with an error in a change of 13% (15% among films), against a bar of 10% and 69% for predicting no change", "least_change_taken_as_resolved": "17%"}}, "failed": {"Tauc gap, between like materials": "an error in a change of 29%, against a bar of 9% and 24% for predicting no change"}}, "atoms_in_the_cell": {"As": 12, "Se": 85}, "density_g_per_cm3": 4.194, "youngs_modulus_gpa": 10.384, "mean_coordination": 2.124, "mean_bond_length_angstrom": 2.376, "formation_energy_ev_per_atom": 0.052, "bulk_modulus_gpa": 9.617, "shear_modulus_gpa": 3.933, "failures": [], "structure_from_the_learned_potential": {"cubic_cell_side_angstrom": 14.385, "positions_angstrom": {"As": [[5.314, 11.197, 3.65], [7.875, 5.174, 1.765], [13.467, 12.934, 1.97], [2.438, 13.067, 2.893], [12.613, 10.249, 12.556], [12.205, 4.113, 4.748], [5.062, 13.243, 7.788], [2.185, 11.916, 11.754], [12.098, 1.948, 8.462], [3.128, 8.857, 12.876], [6.601, 11.617, 10.842], [11.142, 4.023, 12.323]], "Se": [[8.659, 8.165, 7.102], [14.006, 9.844, 10.641], [2.251, 12.899, 9.566], [5.52, 2.533, 9.435], [2.954, 2.124, 3.955], [1.754, 6.325, 2.718], [3.504, 11.959, 6.445], [4.702, 0.533, 3.896], [11.379, 0.414, 6.752], [12.923, 0.05, 9.744], [1.68, 13.431, 6.192], [9.926, 12.962, 11.695], [6.505, 8.883, 13.381], [3.284, 1.989, 8.58], [10.069, 8.924, 14.229], [7.28, 6.826, 10.209], [5.508, 2.897, 0.978], [14.035, 2.911, 5.781], [8.055, 7.428, 2.703], [1.001, 7.718, 12.743], [13.59, 4.244, 1.529], [10.334, 2.392, 1.633], [6.984, 13.589, 6.27], [5.53, 4.283, 7.919], [4.323, 14.067, 1.713], [4.899, 6.876, 9.947], [13.267, 1.278, 11.775], [12.697, 11.991, 5.766], [3.123, 2.783, 12.604], [12.996, 6.388, 5.07], [5.495, 5.177, 1.609], [7.7, 11.011, 3.681], [9.6, 6.767, 4.305], [10.633, 5.465, 14.188], [10.932, 8.617, 12.073], [10.375, 9.687, 6.683], [5.79, 11.124, 8.626], [9.274, 2.5, 5.666], [7.634, 11.331, 6.003], [12.373, 10.75, 9.222], [12.208, 8.807, 7.817], [11.744, 7.169, 3.26], [9.543, 13.159, 1.513], [14.163, 4.122, 10.251], [1.379, 3.447, 1.272], [7.881, 14.01, 0.111], [1.57, 6.667, 8.123], [5.395, 8.574, 1.047], [4.866, 10.882, 1.314], [5.457, 2.924, 13.045], [1.659, 8.767, 2.574], [0.003, 12.175, 7.382], [3.356, 10.029, 10.789], [9.997, 0.55, 3.036], [12.321, 13.393, 14.297], [3.942, 13.135, 12.898], [5.594, 13.752, 11.365], [4.135, 6.74, 12.16], [1.936, 0.858, 10.006], [13.686, 10.354, 4.301], [8.542, 12.618, 9.843], [14.018, 9.038, 14.123], [3.133, 5.845, 4.509], [1.152, 0.775, 3.136], [8.188, 8.777, 9.412], [13.839, 5.931, 8.726], [13.386, 4.914, 12.309], [5.589, 3.114, 5.842], [13.28, 0.745, 5.263], [2.288, 4.603, 13.757], [8.238, 10.354, 13.936], [14.341, 14.149, 13.151], [7.517, 3.786, 4.711], [8.301, 5.502, 13.816], [12.378, 10.82, 2.427], [9.172, 0.524, 12.762], [10.381, 5.375, 10.455], [1.999, 5.04, 6.398], [1.177, 12.119, 1.057], [12.494, 2.235, 0.742], [2.533, 9.435, 4.611], [4.833, 8.991, 4.456], [10.645, 4.155, 6.62], [8.892, 3.754, 9.544], [10.074, 1.748, 9.781]]}}, "structure_relaxed_by_dft": {"cubic_cell_side_angstrom": 14.445, "positions_angstrom": {"As": [[4.815, 11.024, 3.326], [7.836, 5.161, 1.82], [13.462, 13.111, 1.875], [2.382, 13.245, 2.672], [12.652, 10.393, 12.714], [12.193, 4.37, 4.669], [5.41, 13.265, 7.549], [2.507, 11.694, 11.645], [12.396, 2.023, 8.406], [2.989, 8.608, 12.526], [6.918, 11.539, 10.476], [10.998, 3.998, 12.521]], "Se": [[8.698, 7.972, 7.372], [13.964, 10.143, 10.689], [2.566, 12.892, 9.591], [5.833, 2.445, 9.68], [3.112, 2.016, 3.888], [2.448, 5.584, 4.373], [3.694, 12.278, 6.169], [4.944, 0.414, 3.525], [11.803, 0.597, 6.553], [13.229, 0.145, 9.683], [1.94, 13.873, 6.156], [10.09, 12.905, 11.646], [6.338, 8.799, 13.208], [3.456, 1.996, 9.142], [9.871, 9.153, 14.251], [7.296, 6.614, 10.324], [5.595, 2.687, 1.038], [14.216, 3.355, 5.53], [7.839, 7.409, 2.794], [0.768, 7.647, 12.529], [13.22, 4.624, 1.45], [10.37, 2.369, 1.659], [7.232, 13.745, 5.913], [5.567, 3.968, 7.959], [4.393, 13.96, 1.462], [4.962, 6.67, 9.788], [13.483, 1.457, 11.689], [13.009, 12.286, 5.564], [2.742, 2.707, 13.205], [12.871, 6.676, 4.964], [5.459, 4.86, 1.913], [7.15, 11.373, 2.845], [9.331, 6.707, 4.439], [10.432, 5.626, 14.219], [10.939, 8.806, 12.185], [10.157, 9.651, 6.737], [6.109, 11.09, 8.235], [9.45, 2.566, 5.741], [7.95, 11.697, 5.043], [12.539, 11.006, 9.058], [12.293, 9.139, 7.562], [11.361, 7.429, 3.359], [9.755, 13.204, 1.547], [13.917, 4.348, 10.339], [1.104, 4.473, 1.684], [8.086, 13.973, 0.08], [0.786, 7.371, 8.836], [5.275, 8.171, 0.761], [3.98, 10.065, 1.268], [5.085, 2.945, 13.219], [1.853, 7.788, 3.388], [0.247, 12.484, 7.159], [3.32, 9.745, 10.443], [10.106, 0.562, 3.097], [12.325, 13.752, 14.271], [4.509, 12.502, 12.816], [5.829, 13.562, 11.216], [3.972, 6.451, 11.882], [2.318, 0.636, 10.551], [13.817, 10.54, 4.073], [8.872, 12.674, 9.656], [14.22, 9.104, 14.077], [3.505, 6.154, 6.312], [1.466, 1.059, 2.519], [8.261, 8.612, 9.679], [13.173, 6.197, 9.064], [13.301, 4.803, 12.563], [5.794, 2.632, 5.993], [13.62, 1.144, 5.037], [2.014, 4.814, 13.968], [7.932, 10.399, 13.786], [14.415, 14.371, 13.157], [7.527, 3.669, 4.836], [8.094, 5.53, 13.909], [12.332, 11.001, 2.34], [9.323, 0.403, 12.735], [10.303, 5.314, 10.594], [2.177, 5.587, 8.196], [1.062, 12.267, 0.903], [12.562, 2.362, 0.795], [2.584, 9.185, 5.033], [4.94, 9.132, 4.812], [10.763, 4.287, 6.663], [9.006, 3.654, 9.499], [10.32, 1.725, 9.643]]}}, "run_times": ["melt and quench on a learned NEP in LAMMPS, and an anneal on PET-MAD-S 1.6, 6 runs (97 to 104 atoms): 634 to 1,070 s each on 4 vCPUs (AMD EPYC, Intel Xeon).", "r²SCAN+rVV10 relaxation in VASP, 6 runs (97 to 104 atoms): 883 to 2,355 s each on 16 vCPUs (AMD EPYC, Intel Xeon).", "r²SCAN response to a field in VASP, 4 runs (97 to 104 atoms): 2,349 to 4,725 s each on 16 vCPUs (AMD EPYC, Intel Xeon).", "r²SCAN+rVV10 force constants in VASP, 4 runs (97 to 104 atoms): 482 to 863 s each on 16 vCPUs (AMD EPYC, Intel Xeon).", "r²SCAN+rVV10 elastic constants in VASP, 6 runs (97 to 104 atoms): 989 to 1,861 s each on 16 vCPUs (AMD EPYC, Intel Xeon).", "HSE06 levels in VASP, 4 runs (97 to 104 atoms): 158 to 245 s each on 16 vCPUs (AMD EPYC).", "r²SCAN optical spectrum in VASP, 4 runs (97 to 104 atoms): 459 to 831 s each on 16 vCPUs (AMD EPYC, Intel Xeon)."]}